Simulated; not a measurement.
{"formula": "TlSbBr4", "space_group": "C2/c", "property": "Bader charges", "method": {"name": "r²SCAN+rVV10, with Bader's analysis of the density", "program": "our DFT code", "known_error": "In our tests on over 100 crystals, our DFT code's and VASP's mean charges of an element differed by 0.01 e in the median, and by about 0.3 e at most, in perchlorates, where our DFT code's match a calculation with all the electrons."}, "notes": ["Sites are numbered by element in the order of the structure's list, and are given only where an element's atoms differ by 0.05 e or more.", "A Bader charge is not an oxidation state: in a salt it's usually smaller, and in an alloy it also counts how the atoms share the space.", "Our own script averages the atoms' charges, and gives any maximum of the density on a bond between two like atoms of a non-metal or metalloid to those atoms.", "The values leave out spin–orbit coupling.", "The remaining notes are on the crystal's structure and ground state.", "Without spin–orbit coupling, the gap in r²SCAN+rVV10 of a halide of Tl or Pb is typically about 10% too narrow."], "caution": "The crystal's structure or ground state is in some doubt; see the notes after the results.", "structure": {"cell": {"a": 9.394, "b": 14.56, "c": 6.664, "beta": 117.62}, "sites": [["Tl", "4e", 0, 0.1131, 0.25], ["Sb", "4e", 0, 0.4352, 0.25], ["Br", "8f", 0.2793, 0.4272, 0.1964], ["Br", "8f", 0.1115, 0.318, 0.5721]], "relaxed_in": "r²SCAN+rVV10", "starting_structure": "a calculated one from the Alexandria database"}, "values": {"mean_charges_e": {"Tl": 0.71, "Sb": 1.37, "Br": -0.52}, "charges_of_unlike_sites_e": {"Br1": -0.57, "Br2": -0.47}, "mean_basin_volumes_Å3": {"Tl": 31.4, "Sb": 22.3, "Br": 36.2}}, "ground_state": {"method": "r²SCAN+rVV10", "program": "our DFT code", "energy_above_hull_meV_per_atom": 26, "magnetic_order": "none"}, "notes_on_the_results": {"notes": ["The remaining notes are on the crystal's structure and ground state.", "The crystal's relaxation moved far from the starting structure."]}, "run_times": {"this_property": ["Our DFT code, r²SCAN+rVV10 single point with Bader charges (12 atoms, 96 k-points): 8 s on 16 vCPUs (AMD EPYC)."]}}